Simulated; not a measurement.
{"formula": "Mg2Pd2Al", "space_group": "Immm", "property": "relaxed structure and formation energy", "method": {"name": "r²SCAN", "program": "dft", "known_error": "On alloys and other crystals with few anions or none in our tests, it missed measured formation enthalpies by 0.05 eV per atom and volumes by 1.5% on average. Its competing phases and elements may have used any of our builds. Put on one zero, their energies agreed within 0.13 meV per atom in nine of ten, but about one magnetic run in fifty ended in another state."}, "notes": ["A learned potential took the relaxation's first steps, and DFT finished it. No distortion of lower symmetry was looked for, except any that an order of spins or orbitals brings, so the crystal may be unstable against one.", "The hull is built from a list of measured and predicted phases of these elements, in the same method. Most of those were relaxed by a learned potential and then loosely by DFT, which in a few left the potential's cell as it was.", "In our tests the cohesive energies of 22 transition metals missed by 0.4 eV per atom on average, and a compound carries its elements' errors in proportion.", "The states at the Fermi level are averaged over about 0.1 eV.", "The formation energy is relative to hcp Mg, fcc Pd (ferromagnetic in r²SCAN, unlike the real metal; the moments lower that metal by about 10 meV per Pd atom) and fcc Al."], "structure": {"cell": {"a": 4.031, "b": 5.543, "c": 7.746}, "sites": [["Mg", "4i", 0, 0, 0.3061], ["Pd", "4g", 0, 0.257, 0], ["Al", "2b", 0, 0.5, 0.5]], "relaxed_in": "r²SCAN", "before_relaxation": {"source": "a calculated one from the Alexandria database", "space_group": "Immm", "cell": {"a": 4.071, "b": 5.594, "c": 7.757}, "sites": [["Mg", "4i", 0, 0, 0.3061], ["Pd", "4g", 0, 0.2574, 0], ["Al", "2b", 0, 0.5, 0.5]]}}, "values": {"formation_energy_eV_per_atom": -0.646, "energy_above_hull_meV_per_atom": 77, "cohesive_energy_eV_per_atom": 3.69, "band_gap_eV": 0.0, "states_at_fermi_level_per_eV_per_atom": 0.37, "unenhanced_sommerfeld_coefficient_mJ_per_K2_per_mol_of_atoms": 0.87, "density_g_per_cm3": 5.54, "volume_Å3_per_atom": 17.31, "magnetic_order": "none", "dimensions_of_bonding": 3, "is_polar": false, "nearest_neighbours_Å": {"Pd–Al": 2.47, "Mg–Pd": 2.77}, "neighbours": {"Mg": "6 Pd (2 at 2.77 and 4 at 2.85 Å), 1 Mg at 3.00 Å and 4 Al (2 at 3.11 and 2 at 3.15 Å)", "Pd": "2 Al at 2.47 Å, 2 Pd at 2.69 and 2.85 Å and 6 Mg (2 at 2.77 and 4 at 2.85 Å)", "Al": "4 Pd at 2.47 Å and 8 Mg (4 at 3.11 and 4 at 3.15 Å) [distorted icosahedron]"}, "lowest_mixture_of_other_formulas": [{"formula": "Mg3Pd2Al", "space_group": "Fd-3m", "share_of_atoms": 0.6, "formation_energy_eV_per_atom": -0.647, "structure_is_by_analogy": true}, {"formula": "MgPd2Al", "space_group": "P4/mmm", "share_of_atoms": 0.4, "formation_energy_eV_per_atom": -0.838, "structure_is_from": "Alexandria"}], "energy_above_that_mixture_meV_per_atom": 77}, "notes_on_the_results": {"notes": ["Another structure of this formula, one built by analogy with a form of Ca₂Pd₂Al, in space group C2/c, lies 18 meV per atom above the crystal.", "No lower state came from starting with parallel spins."]}, "run_times": {"relaxation_and_ground_state": ["The learned potential PET-MAD, first guess at the structure, which DFT may not use (5 atoms): 14 s on 4 vCPUs (AMD EPYC).", "r²SCAN single point, 5 runs (5 atoms): from 7 s (96 k-points, spin-polarised) to 13 s (1,152 k-points) on 4 vCPUs (AMD EPYC), summing to 46 s.", "r²SCAN relaxation (5 atoms, 576 k-points, 5 steps): 14 s on 4 vCPUs (AMD EPYC).", "r²SCAN relaxation (5 atoms, 1,152 k-points, 5 steps): 10 s on 16 vCPUs (AMD EPYC).", "r²SCAN single point with band energies (5 atoms, 576 k-points, bands at 356 k-points): 14 s on 4 vCPUs (AMD EPYC).", "Together these used 8.5 vCPU-minutes."]}}